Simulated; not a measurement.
{"formula": "Li2ZnCl4", "space_group": "Pnma", "property": "Bader charges", "method": {"name": "r²SCAN, with Bader's analysis of the density", "program": "our DFT code", "known_error": "In our tests on over 100 crystals, our DFT code's and VASP's mean charges of an element differed by 0.01 e in the median, and by about 0.3 e at most, in perchlorates, where our DFT code's match a calculation with all the electrons."}, "notes": ["A Bader charge is not an oxidation state: in a salt it's usually smaller, and in an alloy it also counts how the atoms share the space.", "Our own script averages the atoms' charges, and gives any maximum of the density on a bond between two like atoms of a non-metal or metalloid to those atoms.", "The remaining notes are on the crystal's structure and ground state.", "The gap of a halide in r²SCAN is typically 25 to 35% too narrow, by our tests."], "structure": {"cell": {"a": 12.722, "b": 7.383, "c": 6.082}, "sites": [["Li", "4a", 0, 0, 0], ["Li", "4c", 0.2311, 0.25, 0.4943], ["Zn", "4c", 0.4113, 0.25, 0.9166], ["Cl", "4c", 0.074, 0.25, 0.7462], ["Cl", "4c", 0.411, 0.25, 0.2837], ["Cl", "8d", 0.1657, 0.5071, 0.2509]], "relaxed_in": "r²SCAN", "starting_structure": "a measured one from the Crystallography Open Database"}, "values": {"mean_charges_e": {"Li": 0.92, "Zn": 1.17, "Cl": -0.75}, "mean_basin_volumes_Å3": {"Li": 3.8, "Zn": 12.4, "Cl": 30.7}}, "ground_state": {"method": "r²SCAN", "program": "our DFT code", "energy_above_hull_meV_per_atom": 0, "magnetic_order": "none"}, "run_times": {"this_property": ["Our DFT code, r²SCAN single point with Bader charges (28 atoms, 90 k-points): 11 s on 16 vCPUs (AMD EPYC)."]}}